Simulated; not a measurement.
{"formula": "Ti2VC3", "space_group": "Immm", "property": "plasma frequency and Fermi velocity", "method": {"name": "r²SCAN", "program": "The DFT code and BoltzTraP2 26.3.1", "known_error": "In our tests on 28 metals, its plasma frequencies missed the measured ones by 13% in the median and were mostly too high, most of all in the magnets Fe and FeSn, at 1.7 and 2.6 times the measured."}, "notes": ["BoltzTraP2 interpolated the bands from 1331 irreducible k-points. The sums over the Fermi surface are at 300 K, without spin–orbit coupling. The plasma frequency is Drude's, unscreened. All electrons are taken to have one mean free path λ, which isn't calculated. Correlations that make electrons heavier are left out."], "structure": {"cell": {"a": 3.013, "b": 4.258, "c": 9.053}, "sites": [["Ti", "4i", 0, 0, 0.3328], ["V", "2a", 0, 0, 0], ["C", "2d", 0.5, 0, 0.5], ["C", "4j", 0.5, 0, 0.1627]], "relaxed_in": "r²SCAN", "starting_structure": "a calculated one from the Alexandria database"}, "values": {"plasma_frequency_eV": 4.67, "rms_fermi_velocity_1e5_m_per_s": 4.89, "resistivity_times_mean_free_path_1e-16_ohm_m2": 11.7, "lowest_plasma_frequency_eV": 4.04, "highest_plasma_frequency_eV": 4.97, "resistivity_times_mean_free_path_along_best_axis_1e-16_ohm_m2": 10.3, "resistivity_times_mean_free_path_along_worst_axis_1e-16_ohm_m2": 15.6}, "ground_state": {"method": "r²SCAN", "program": "dft", "energy_above_hull_meV_per_atom": 22, "magnetic_order": "none"}, "notes_on_the_results": {"notes": ["The plasma frequency is 4.97 eV along b, 4.93 along a and 4.04 along c, with a root mean square of 4.67.", "The resistivity times λ is 10.3 × 10⁻¹⁶ Ω m² along a, 10.5 along b and 15.6 along c, with a harmonic mean of 11.7."]}, "run_times": {"this_property": ["r²SCAN single point with band energies, 3 runs (6 atoms, 960 k-points): from 10 s to 15 s (both of those: bands at 320 k-points) on 4 vCPUs (AMD EPYC), summing to 36 s.", "r²SCAN single point with band energies, 2 runs (6 atoms, 960 k-points): 6 s (bands at 578 k-points) and 8 s (bands at 1,331 k-points) on 16 vCPUs (AMD EPYC).", "BoltzTraP2, band interpolation and Boltzmann transport, 3 runs (6 atoms, 6 bands): from 8 s (192 irreducible k-points) to 13 s (1,331 irreducible k-points) on 4 vCPUs (AMD EPYC), summing to 29 s.", "Together these used 8.1 vCPU-minutes."]}}